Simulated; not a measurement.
{"formula": "BeAl2SiN4", "space_group": "I-42m", "property": "point defect", "of": {"defect": "Al on Be's site"}, "method": {"name": "r²SCAN supercell at one k-point, searched from several starting structures in PBEsol, corrected for its size, and set against HSE06's band edges", "program": "VASP 6.6.1, with our DFT code for the band edges and the permittivity, and pydefect 0.10.1 for the correction", "known_error": "This sort of defect wasn't checked systematically, but donors' levels deeper than 0.1 eV were 0.4 eV from measured ones on average, and anion vacancies' 0.6 eV; formation energies were 0.5 eV off for Schottky and Frenkel pairs, nearly all in halides, and a like calculation of neutral oxygen vacancies was 0.8 eV off."}, "notes": ["Charges from +1 to −1 were calculated, in a supercell of 96 atoms whose images lie 9.9 Å apart. There, at one mean-value k-point, away from Γ, VASP relaxed ten defect structures with PBEsol, and then, with r²SCAN, the best at each charge that the defect held. A relaxation stops, often at its first step in the second functional, once it is predicted to gain under 4 meV more in the first or 8 meV in the second, and that gain is counted. One that runs out of steps may have up to 50 meV left. The size correction (after Kumagai and Oba) uses a static permittivity of 8.1 to 8.8 by axis.", "Aligned by the mean electrostatic potential, HSE06's valence-band top lies 0.69 eV below r²SCAN's, and its conduction-band bottom 0.03 eV below r²SCAN's, whose gap is 4.03 eV with the supercell's settings. Unless it is said below, a deep level stays put while those edges move, so its depth changes by that edge's shift.", "The remaining notes are on the crystal's structure and ground state.", "The gap in r²SCAN is typically 20 to 30% too narrow, by our tests."], "caution": "Some of these results are doubtful; see the notes after them.", "structure": {"cell": {"a": 4.22, "c": 8.446}, "sites": [["Be", "2a", 0, 0, 0], ["Al", "4d", 0, 0.5, 0.25], ["Si", "2b", 0, 0, 0.5], ["N", "8i", 0.2435, 0.2435, 0.3831]], "relaxed_in": "r²SCAN", "starting_structure": "a calculated one from the Alexandria database"}, "values": {"host_band_gap_eV": 4.69, "stable_charges": [1, 0], "transition_levels": [{"charges": "+1/0", "above_valence_band_eV": 4.62, "below_conduction_band_eV": 0.07, "kind": "shallow donor"}], "formation_energy_with_fermi_level_at_valence_band_top_eV": {"+1": -3.46, "0": 1.16}, "formation_energy_with_fermi_level_in_mid_gap_eV": -1.12, "growth_for_these_energies": {"favours_the_defect": "most", "chemical_potentials_from_elements_at_0_K_eV": {"Al": -1.02, "Be": -1.11}, "in_equilibrium_with": ["the phases into which the crystal would decompose, in its place", "elemental Si", "solid AlN from the Materials Project", "solid BeSiN₂ from the Materials Project", "solid Si₃N₄ from the Materials Project"]}, "opposite_growth": {"chemical_potentials_from_elements_at_0_K_eV": {"Al": -2.23, "Be": -1.34}, "in_equilibrium_with": ["the phases into which the crystal would decompose, in its place", "N₂ gas at 1000 K and 1 bar", "solid AlN from the Materials Project", "solid Be₃N₂ from the Materials Project"], "adds_to_formation_energy_eV": 0.98}}, "ground_state": {"method": "r²SCAN", "program": "our DFT code", "energy_above_hull_meV_per_atom": 50, "magnetic_order": "none"}, "notes_on_the_results": {"notes": ["The level (+1/0) is shallow: no deeper state of its electron was found by a search that began in PBEsol, and a hydrogen-like model with a calculated band mass of 0.38 free-electron masses binds it by roughly 0.07 eV.", "At a charge of +1, it has 4 N at 1.88 Å, where Be had 4 N at 1.82 Å.", "These energies put the crystal 50 meV per atom above its competing phases of other formulas, so it is taken as level with them, which narrows the chemical potentials' range or fixes them.", "At a charge of −1 the extra electrons spread widely from each of the search's usual starting structures that settled in PBEsol, whose conduction band lies too low. So three distorted starting structures were relaxed again at a k-point where that band lies 0.47 eV higher. The lowest structure that kept those electrons localised was relaxed in r²SCAN at the usual k-point, and kept them there too.", "With the Fermi level at the valence-band top, the formation energy is 6.87 eV at a charge of −1. By these runs that charge is never stable, and in a larger cell the defect may not keep it.", "N₂ is taken as no richer than at 1000 K and 1 bar, and all else is at 0 K. With the Fermi level less than 3.46 eV above the valence-band top its energy is below zero, so it would form until it had pushed the Fermi level back. No growth is in equilibrium with so unstable a crystal. Its own atoms' chemical potentials are on average 0.05 eV higher than those that are used, and one element's may be many times that, which would shift the formation energies, but not the levels.", "Only the nearest neighbours are listed, so longer bonds may be left out. HSE06 often makes so wide a gap too narrow, by a few tenths of an eV or, in the widest, by over 2 eV, so levels may lie further from one edge or both than is given, and one just inside the true gap may be missed. The edges' error also passes into the formation energies of charged states, and of those with a shallow or localised carrier."]}, "run_times": {"this_property": ["Our DFT code, r²SCAN single point (8 atoms, 128 k-points): 5 s on 4 vCPUs (Intel Xeon 6975P-C).", "Our DFT code, HSE06 single point with band energies (8 atoms, 75 k-points, bands at 1 k-point): 6 s on 16 vCPUs (Intel Xeon Platinum 8488C).", "Our DFT code, r²SCAN single point with band energies (8 atoms, 245 k-points, bands at 4 k-points): 7 s on 4 vCPUs (Intel Xeon Platinum 8259CL).", "Our DFT code, r²SCAN DFPT Γ-point phonons, permittivity and Born charges with their ground state (8 atoms, 128 k-points, further k-points of its own for the field's response): 20 s on 4 vCPUs (Intel Xeon Platinum 8124M).", "pydefect, finite-size charge corrections, 13 runs: 2 to 4 s each on 4 vCPUs, summing to 32 s.", "Its runs, timed or not, include those on the perfect crystal, and any on an element, but not those behind its hull of competing phases."]}}